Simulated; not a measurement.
{"formula": "HfZrSbP", "space_group": "P6_3mc", "property": "Bader charges", "method": {"name": "r²SCAN, with Bader's analysis of the density", "program": "our DFT code", "known_error": "In our tests on over 100 crystals, our DFT code's and VASP's mean charges of an element differed by 0.01 e in the median, and by about 0.3 e at most, in perchlorates, where our DFT code's match a calculation with all the electrons."}, "notes": ["A Bader charge is not an oxidation state: in a salt it's usually smaller, and in an alloy it also counts how the atoms share the space.", "Our own script averages the atoms' charges, and gives any maximum of the density on a bond between two like atoms of a non-metal or metalloid to those atoms.", "Electrons between the atoms, as in an electride, count as an atom's unless the density has a maximum there.", "The values leave out spin–orbit coupling."], "structure": {"cell": {"a": 3.824, "c": 13.214}, "sites": [["Hf", "2b", "1/3", "2/3", 0], ["Zr", "2b", "1/3", "2/3", 0.2946], ["Sb", "2b", "1/3", "2/3", 0.6458], ["P", "2a", 0, 0, 0.3996]], "relaxed_in": "r²SCAN", "starting_structure": "a calculated one from the Open Quantum Materials Database"}, "values": {"mean_charges_e": {"Hf": 1.64, "Zr": 1.57, "Sb": -1.28, "P": -1.93}, "mean_basin_volumes_Å3": {"Hf": 14.4, "Zr": 14.7, "Sb": 31.0, "P": 23.6}}, "ground_state": {"method": "r²SCAN", "program": "our DFT code", "energy_above_hull_meV_per_atom": 0, "magnetic_order": "none"}, "run_times": {"this_property": ["Our DFT code, r²SCAN single point with Bader charges (8 atoms, 676 k-points): 28 s on 4 vCPUs (AMD EPYC)."]}}